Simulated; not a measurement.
{"formula": "W2CrMn3", "space_group": "R-3m", "property": "optical response and colour of a metal", "method": {"name": "r²SCAN", "program": "dft", "known_error": "In our tests on 21 metals, its reflectance near 633 nm missed the measured one by 4 percentage points in the median, but by 19 to 28 in copper, TiN and AuAl₂, and in an earlier test by 38 in VN."}, "notes": ["The spectrum is that of independent particles, without local fields or spin–orbit coupling. The free electrons' damping isn't calculated, but taken as 0.1 eV. The transitions between bands are smeared by 0.1 eV, and their lifetimes, which would smooth peaks and dips, are left out.", "A reflectance is a flat surface's at normal incidence, and the colour is that of its mirror reflection in daylight. They and ε are means over polarisations. The film is free-standing and has that mean ε, and the sunlight is AM1.5G. The sphere is far smaller than the wavelength, and a value for a range is a mean over photon energy.", "These are the figures of the magnetic order that is given, and can change much with that order. The plasma energy and colour can be far off if the moments are false.", "The lowest plasmon is taken as the first energy at which ε₁ rises through zero with an ε₂ under 2, or under 5 if that zero is sharp. The strongest peak of energy loss can lie far higher. Over 8 eV ε₁ often grazes zero, so the plasmon can be many eV wide, and another zero could have counted. Its energy hasn't been tested against measurement.", "The remaining notes are on the crystal's structure and ground state.", "r²SCAN puts the magnetic metals Cr, Fe and Co too low in energy beside many of their compounds, so one that has been made can seem unstable, most of all where that element is among its competing phases.", "r²SCAN can give a metal moments that are too large, or that the real one lacks, and can choose the wrong order."], "structure": {"cell": {"a": 4.865, "c": 11.439}, "sites": [["W", "6c", 0, 0, 0.3761], ["Cr", "3a", 0, 0, 0], ["Mn", "9d", 0.5, 0, 0.5]], "relaxed_in": "r²SCAN", "starting_structure": "a calculated one from the Alexandria database"}, "values": {"unscreened_plasma_energy_of_free_electrons_eV": 3.77, "polarisation_of_plasmon_and_onset": "none, as they are those of the mean ε", "lowest_plasmon_eV": 22.62, "interband_onset_eV": null, "reflectance_percent": {"450 nm": 58, "550 nm": 58, "633 nm": 60, "650 nm": 59}, "permittivity_at_633_nm": {"ε1": 8.0, "ε2": 35}, "interband_ε2": {"0.5 eV": 64, "0.75 eV": 47, "1 eV": 39, "1.25 eV": 34, "1.5 eV": 33, "2 eV": 34, "3 eV": 27, "5 eV": 16}, "colour_CIELAB": {"L*": 81, "a*": 0, "b*": 1, "C*": 1}, "sunlight_absorbed_by_an_opaque_piece_percent": 40, "daylight_through_a_10_nm_film_percent": 13, "width_of_hyperbolic_range_eV": 0.0, "absorption_of_a_small_sphere_in_water_um2_per_um3": {"400 to 700 nm": 8.5, "700 to 1350 nm": 3.5}, "mean_interband_ε2_from_800_to_2500_nm": 42}, "ground_state": {"method": "r²SCAN", "program": "dft", "energy_above_hull_meV_per_atom": 158, "magnetic_order": "ferrimagnetic"}, "notes_on_the_results": {"notes": ["The mean ε₁ first rises through zero at 0.83 eV, but with an ε₂ of 45 that is too damped to count as a plasmon. The lowest zero that is sharp, or has little loss, is the plasmon at 22.62 eV.", "The mean ε₂ of the transitions between bands is already over 1 at 0.3 eV, the lowest energy that is looked at, so no onset is given. A clear window, in which it stays under 1 just above the plasmon, is looked for only where the plasmon lies under 5 eV.", "The absorption of a small sphere of it in water has no strong, clear peak between 0.5 and 5 eV, but rises to 31 μm² per μm³ by 5 eV. The sphere's plasmon needs ε₁ near −3.5 and a small ε₂.", "From 2.87 eV to 2.99 eV, ε₁ is negative for one polarisation and positive for another, and that is the widest of several such stretches. But to count as hyperbolic it has to be larger in size than ε₂ in both, and no such range is 0.05 eV wide. Within that stretch it comes nearest at 2.96 eV, where ε is −0.92 + 25i across c and 1.1 + 30i along c."]}, "run_times": {"this_property": ["r²SCAN single point with independent-particle optics (6 atoms, 11×11×11 k-mesh, 103 bands, k·p interpolation between the k-points, spin-polarised): 2.8 min on 4 vCPUs (AMD EPYC)."]}}